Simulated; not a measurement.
{"title": "The resistivity that dilute O adds to Mo", "method": "Plane-wave PAW DFT in our DFT code, at 570 eV with a Fermi–Dirac smearing of 0.1 eV. In a small cell of 64 sites, r²SCAN relaxed each defect from one or more shaken starts with no symmetry, and the lowest end was searched for lower electronic and magnetic states in each functional but LAK, which is run without spin, and only where r²SCAN finds no moment. A moment that gains under 0.01 eV is dropped. That form, and up to two within 0.2 eV of it, were then relaxed with their symmetry held in a large cell of 216 sites at the crystal's own lattice, which chose between them. The resistivity is that of a lone defect in the infinite metal, to all orders in the large cell's self-consistent potential (on 3×3×3 k-points), and is averaged over its equivalent sites and orientations. One at.% is one defect for each 100 of the crystal's atoms. PBEsol, RPBE and LAK take the same structure, scaled to their own volume of the crystal. It's the cold, dilute limit, with no phonons, clusters or Kondo effect, and with no spin–orbit coupling unless that is named.", "our tests": "In our r²SCAN tests on about ten symmetric defects in six good metals, a denser mesh or a smearing of 0.04 eV changed the resistivity by at most 2%, and a cell of half the size by at most 4% (or 5% for one very weak scatterer). On 28 impurities' places, about twice as many fresh starts of the same kinds found nothing lower by more than about 0.01 eV, but other kinds of start often did. The functionals' spread is no bound on the error. Every guest between the sites also had a separate search, which began with it in a host atom's place. That found a lower form for about one in twelve, all in compounds, and their records give that form or tell of it. About half of all the guests between the sites also had a wider search in VASP, which led to a form lower than ours for about 4% of them, so some of the rest probably have one too. Where H, B, C, N, O, F, P, S, Cl or Ar stands for a host atom, it was also searched from farther off that site. That found a lower form or pair at about one site in five, as their records say. Other guests had that search only in a few roomy hosts. About 600 of the searched sites also had a wider search in VASP, which led to a still lower form or pair at about 4% of them, so some of the rest probably have one too.", "lab check": "This method passed its lab check on elemental metals. The main method differed from the measured residual resistivities of 67 solutes and vacancies, in 12 elemental metals, by 30% on average, where our limit for passing is 35%. The 6 vacancies were off by a factor of 1.6 on average (5 too high), and the 12 solutes in cobalt by a factor of 1.6 on average (11 too low). The worst was a magnetic solute, too low by a factor of 4.9 in r²SCAN, but within a quarter in three other functionals. The main method differed from 6 less certain values, among them Ru's only two, by a factor of 2.3 on average. We found no measurement for Rh, Ir or a compound.", "host": {"formula": "Mo", "structure": "bcc", "space group": "Im-3m (229)", "a, b and c in r²SCAN, Å": [3.151, 3.151, 3.151]}, "defects": [{"defect": "O between the sites", "the added resistivity in the dilute limit, in µΩ·cm per at.%, as a mean over directions": {"r²SCAN": 7.23, "PBEsol": 6.66, "RPBE": 7.13, "LAK": 8.41}, "the methods' range, as % of their mean": 24, "that resistivity from the small cell, in r²SCAN": {"relaxed": 7.08}, "the relaxed defect, in r²SCAN": {"nearest atoms' distances from it, Å (and those of their sites in the perfect crystal)": ["2 Mo at 1.94 (1.58)", "4 Mo at 2.24 (2.23)"], "largest move of a host atom, Å": 0.37, "swelling of the crystal at a fixed number of sites, Å³, from the stress": 8.9, "Bader charge, e": -1.29}, "search": {"starts": 6, "of which ended in this form": 6}}, {"defect": "O bound to a vacancy on the Mo site", "the added resistivity in the dilute limit, in µΩ·cm per at.%, as a mean over directions": {"r²SCAN": 8.66, "PBEsol": 8.01, "RPBE": 8.52, "LAK": 9.9}, "the methods' range, as % of their mean": 22, "that resistivity from the small cell, in r²SCAN": {"relaxed": 8.58, "with the host's atoms left on their sites": 8.94}, "the relaxed defect, in r²SCAN": {"nearest atoms' distances from it, Å (and those of their sites in the perfect crystal)": ["1 Mo at 2.03 (1.85)", "4 Mo at 2.18 (2.24)"], "largest move of a host atom, Å": 0.18, "distance from the site's middle, Å": 1.3, "swelling of the crystal at a fixed number of sites, Å³, from the stress": -3.1, "Bader charge, e": -1.2}, "search": {"starts": 4, "of which ended in this form": 4}}], "where it sits": {"about": "Each place's energy over the lowest one's, in eV, with any host atom that it replaces returned to the crystal. Vibrations are left out, and this doesn't say how much dissolves.", "between the sites": {"r²SCAN": 0.0, "PBEsol": 0.0, "RPBE": 0.0}, "bound to a vacancy on the Mo site": {"r²SCAN": 0.43, "PBEsol": 0.29, "RPBE": 0.23}}, "series": ["The resistivity of O between the sites in conductors for wiring", "The resistivity of foreign atoms between the sites of Mo", "The resistivity of O in place of an atom in conductors for wiring", "The resistivity of foreign atoms on the Mo site of Mo"], "structures, in r²SCAN": {"crystal": {"primitive vectors, Å": [[-1.5755, 1.5755, 1.5755], [1.5755, -1.5755, 1.5755], [1.5755, 1.5755, -1.5755]], "atoms, Å": ["Mo 0 0 0"], "supercell, in primitive vectors": [[6, 0, 0], [0, 6, 0], [0, 0, 6]]}, "O between the sites": {"place in the crystal, Å": [1.576, 0.0, 0.0], "nearest atoms, from there": ["O 0 0 0", "Mo -1.943 0 0", "Mo 1.943 0 0", "Mo 0 1.585 -1.585", "Mo 0 -1.585 1.585", "Mo 0 1.585 1.585", "Mo 0 -1.585 -1.585", "Mo -1.6 3.157 0", "Mo -1.6 0 3.157", "Mo 1.6 3.157 0", "Mo 1.6 0 3.157", "Mo 1.6 0 -3.157", "Mo -1.6 -3.157 0", "Mo 1.6 -3.157 0", "Mo -1.6 0 -3.157", "Mo -3.2 -1.591 1.591", "Mo 3.2 1.591 -1.591", "Mo 3.2 -1.591 1.591", "Mo -3.2 1.591 -1.591", "Mo -3.2 1.591 1.591", "Mo 3.2 1.591 1.591", "Mo 3.2 -1.591 -1.591", "Mo -3.2 -1.591 -1.591"]}, "O bound to a vacancy on the Mo site": {"place in the crystal, Å": [0.0, 0.0, 0.0], "nearest atoms, from there": ["O 0 1.302 0", "Mo 1.536 1.513 -1.536", "Mo -1.536 1.513 -1.536", "Mo -1.536 1.513 1.536", "Mo 1.536 1.513 1.536", "Mo -1.574 -1.583 1.574", "Mo 1.574 -1.583 1.574", "Mo 1.574 -1.583 -1.574", "Mo -1.574 -1.583 -1.574", "Mo 0 -3.112 0", "Mo 3.154 -0.04 0", "Mo -3.154 -0.04 0", "Mo 0 -0.04 3.154", "Mo 0 -0.04 -3.154", "Mo 0 3.334 0", "Mo -3.139 0.006 3.139", "Mo 3.139 0.006 3.139", "Mo 3.139 0.006 -3.139", "Mo -3.139 0.006 -3.139", "Mo 0 3.147 -3.145", "Mo 3.145 3.147 0", "Mo -3.145 3.147 0", "Mo 0 3.147 3.145", "Mo 0 -3.156 3.147", "Mo 0 -3.156 -3.147", "Mo 3.147 -3.156 0", "Mo -3.147 -3.156 0"]}}, "run_times": ["r²SCAN relaxation of the perfect crystal in our DFT code (1 atoms): 5 s on 8 vCPUs (AMD EPYC).", "r²SCAN relaxations from several starts, without symmetry, in our DFT code, 2 runs (64 to 65 atoms): 1,240 to 2,244 s each on 16 vCPUs (AMD EPYC).", "r²SCAN relaxation in our DFT code, in which at least one calculation stopped for want of memory, 2 runs: 163 to 181 s each on 16 vCPUs (AMD EPYC).", "r²SCAN relaxation in our DFT code, 2 runs (217 atoms): 32 to 33 s each on one H200.", "r²SCAN relaxation in our DFT code, 2 runs (216 to 217 atoms): 176 to 530 s each on 16 vCPUs (AMD EPYC).", "r²SCAN search for lower electronic states in our DFT code, 2 runs (64 to 65 atoms): 444 to 491 s each on 16 vCPUs (AMD EPYC).", "PBEsol stresses of the perfect crystal, for its volume, in our DFT code (1 atoms): 10 s on 8 vCPUs (AMD EPYC).", "PBEsol search for lower electronic states in our DFT code, 2 runs (64 to 65 atoms): 160 to 204 s each on 16 vCPUs (AMD EPYC).", "RPBE stresses of the perfect crystal, for its volume, in our DFT code (1 atoms): 6 s on 8 vCPUs (AMD EPYC).", "RPBE search for lower electronic states in our DFT code, 2 runs (64 to 65 atoms): 177 to 223 s each on 16 vCPUs (AMD EPYC).", "r²SCAN residual resistivity in our DFT code, 5 runs (64 to 217 atoms): 56 to 471 s each on 16 vCPUs (AMD EPYC).", "PBEsol residual resistivity in our DFT code, 2 runs (216 to 217 atoms): 348 to 378 s each on 16 vCPUs (AMD EPYC).", "RPBE residual resistivity in our DFT code, 2 runs (216 to 217 atoms): 295 to 439 s each on 16 vCPUs (AMD EPYC).", "LAK stresses of the perfect crystal, for its volume, in our DFT code (1 atoms): 7 s on 8 vCPUs (AMD EPYC).", "LAK residual resistivity in our DFT code, 2 runs (216 to 217 atoms): 342 to 385 s each on 16 vCPUs (AMD EPYC).", "r²SCAN single point on the perfect supercell in our DFT code, 2 runs (64 to 216 atoms): 11 to 47 s each on 16 vCPUs (AMD EPYC).", "PBEsol single point on the perfect supercell in our DFT code (216 atoms): 40 s on 16 vCPUs (AMD EPYC).", "RPBE single point on the perfect supercell in our DFT code (216 atoms): 51 s on 16 vCPUs (AMD EPYC).", "r²SCAN stresses of the perfect crystal, for its volume, in our DFT code (1 atoms): 6 s on 8 vCPUs (AMD EPYC)."]}